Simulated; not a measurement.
{"formula": "ZrSeSI2", "space_group": "P-1", "property": "refractive index and optical absorption", "method": {"name": "r²SCAN+rVV10 by independent particles, moved to HSE06's gap, without excitons, local fields, phonons or spin–orbit coupling", "program": "dft", "known_error": "In our tests on 54 crystals with direct gaps over 1.2 eV, it missed the refractive index measured below the gap by 3% on average, while Abbe numbers were about a quarter too high, and absorption near the edge was often only half the measured."}, "notes": ["Local fields would lower the index and the absorption most for light polarised perpendicular to its layers. In our tests on four layered semiconductors, that index less the one within the layers was 0.2 to 0.6 too high, so a large birefringence may be half the real one, and a small one many times too small or of the wrong sign. If p, d or f levels of I form a band edge, spin–orbit coupling mixes them, which can brighten a weak or forbidden transition, though not one that parity forbids, and can shrink the spread between polarisations.", "The onsets share the error of HSE06's gap. In our tests on 150 semiconductors to which it gave 1 to 4 eV, HSE06 missed the measured gap by 0.3 eV on average, and was up to about 1 eV too narrow in ionic ones.", "Coordinates of k are in the reciprocal axes of the conventional cell.", "The remaining notes are on the crystal's structure and ground state.", "The gap in r²SCAN+rVV10 is typically 20 to 30% too narrow, by our tests."], "caution": "Some of these results are doubtful; see the notes after them.", "structure": {"cell": {"a": 7.257, "b": 7.277, "c": 8.175, "alpha": 64.94, "beta": 61, "gamma": 60.09}, "sites": [["Zr", "2i", 0.1369, 0.1331, 0.0019], ["Se", "2i", 0.1588, 0.0581, 0.687], ["S", "2i", 0.2896, 0.7758, 0.9033], ["I", "2i", 0.0253, 0.4053, 0.2464], ["I", "2i", 0.4302, 0.8037, 0.2467]], "relaxed_in": "r²SCAN+rVV10", "starting_structure": "a calculated one from the Open Quantum Materials Database"}, "values": {"refractive_index_at_long_wavelengths": 2.49, "electronic_permittivity": 6.22, "refractive_index_at_589_nm": 2.88, "refractive_index_at_589_nm_by_polarisation": {"at 46° from c": 2.79, "at 37° from b": 2.86, "at 27° from a": 2.98}, "birefringence_at_long_wavelengths": 0.096, "birefringence_at_589_nm": 0.193, "abbe_number": null, "onset_of_direct_absorption_at_1_per_μm_eV": 2.09, "onset_above_band_gap_eV": 0.11, "onset_of_direct_absorption_at_10_per_μm_eV": 2.48, "direct_absorption_at_589_nm_per_μm": 1.3, "efficiency_of_an_ideal_solar_cell_0.5_μm_thick_by_direct_absorption_percent": 19.4}, "ground_state": {"method": "r²SCAN+rVV10", "program": "dft", "energy_above_hull_meV_per_atom": 11, "magnetic_order": "none"}, "notes_on_the_results": {"notes": ["Every transition is moved up by 0.56 eV, which makes the least direct gap 2.07 eV, as in HSE06. The band gap in HSE06 is 1.99 eV, and without phonons nothing is absorbed between the two.", "The transition across r²SCAN+rVV10's least direct gap, at a point near k = (0.15, −0.2, 0.46), is weak: its Kane energy 2|p|²/m is 0.15 eV, as a mean over polarisations. The first transition at that point whose mean Kane energy is 1 eV or more lies 2.44 eV higher.", "Some polarisation reaches 1 per μm at 2.07 eV, and at 2.19 eV all of them do, a spread of 0.12 eV. The first polarisation lies at 38° from a and the last at 20° from c, 88° apart.", "Up to 9 eV, the mean ε₂, smoothed by 0.1 eV, has peaks of 2.2 at 3.0 eV and 11 at 4.9 eV.", "Light of 589 nm lies above the direct gap, so the index there is the real part of a complex one, which we haven't tested and which can change fast with the wavelength. The mean index rises by 0.0771 from 656 to 486 nm, for an Abbe number of 24.4, which doesn't count, since the crystal absorbs at or near those wavelengths.", "Sunlight (AM1.5G) offers 14.9 mA/cm² above the band gap of 1.99 eV, of which a film 500 nm thick on a mirror, with no reflection at its front, absorbs 12.5 by direct transitions. With only the radiative loss of a perfect absorber with that gap, a film's efficiency would be 19.4%.", "Spin–orbit coupling, which is left out, narrows the least direct gap by 0.08 eV, and may move the onsets by as much."]}, "run_times": {"this_property": ["HSE06 single point with band energies (10 atoms, 60 k-points, bands at 9 k-points): 24 s on 32 vCPUs (AMD EPYC).", "r²SCAN+rVV10 single point with independent-particle optics (10 atoms, 60 k-points, 134 bands, k·p interpolation between the k-points): 1.7 min on 4 vCPUs (Intel Xeon).", "r²SCAN+rVV10 single point with independent-particle optics (10 atoms, 60 k-points, 1 k-point for the optics, 30 empty bands): 69 s on 4 vCPUs (Intel Xeon).", "Together these used 24 vCPU-minutes."]}}